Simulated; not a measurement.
{"formula": "Yb3OSF5", "space_group": "Pm", "property": "band gap", "method": {"name": "HSE06, without phonons or spin–orbit coupling", "program": "dft", "known_error": "We have no test on such magnets, and in our tests on 44 magnetic insulators of 3d metals HSE06 missed the measured gap by 0.7 eV on average."}, "notes": ["The least direct gap is taken within one spin.", "HSE06's band edges were sought on its k-mesh, at points where the ground state's bands lie at or near their edges, and where its own levels pointed to a narrower gap. So a place that symmetry doesn't fix is usually taken from those bands, and is only rough.", "HSE06 with spin–orbit coupling isn't set up here for magnets.", "Spin–orbit coupling, which is left out, splits a partly filled f shell, and may change this gap markedly.", "Coordinates of k are in the reciprocal axes of the conventional cell.", "The remaining notes are on the crystal's structure and ground state.", "r²SCAN binds trivalent Yb too weakly, by about 0.6 eV for each Yb atom beyond its usual error, and divalent YbCl₂ by 0.4, in our tests against measurement. It also puts Yb's filled 4f levels too high, which narrows the gap of a compound of divalent Yb or closes it.", "r²SCAN can give a metal moments that are too large, or that the real one lacks, and can choose the wrong order."], "caution": "The crystal's structure or ground state is in some doubt; see the notes after the results.", "structure": {"cell": {"a": 9.204, "b": 3.617, "c": 9.248, "beta": 119.43}, "sites": [["Yb", "1a", 0, 0, 0], ["Yb", "1a", 0.1679, 0, 0.6846], ["Yb", "1a", 0.4595, 0, 0.1429], ["Yb", "1b", 0.2723, 0.5, 0.3729], ["Yb", "1b", 0.5738, 0.5, 0.8703], ["Yb", "1b", 0.7495, 0.5, 0.558], ["O", "1a", 0.2541, 0, 0.2168], ["O", "1a", 0.4324, 0, 0.8858], ["S", "1a", 0.5402, 0, 0.6044], ["S", "1b", 0.2029, 0.5, 0.9384], ["F", "1a", 0.1455, 0, 0.4311], ["F", "1a", 0.7164, 0, 0.3928], ["F", "1a", 0.7543, 0, 0.9965], ["F", "1a", 0.923, 0, 0.7101], ["F", "1b", 0.0141, 0.5, 0.1542], ["F", "1b", 0.3019, 0.5, 0.6466], ["F", "1b", 0.4934, 0.5, 0.3214], ["F", "1b", 0.6033, 0.5, 0.1245], ["F", "1b", 0.8252, 0.5, 0.8396], ["F", "1b", 0.9932, 0.5, 0.5555]], "relaxed_in": "r²SCAN", "starting_structure": "a guess, made by putting other elements into another crystal's structure, and relaxing or resizing it with learned potentials"}, "values": {"band_gap_eV": 2.16, "gap_type": "indirect, but nearly direct", "valence_top_at": "Γ", "conduction_bottom_at": "near k = (0.33, 0.25, 0)", "least_direct_gap_eV": 2.17, "least_direct_gap_at": "Γ", "band_gap_with_spin_orbit_eV": null}, "ground_state": {"method": "r²SCAN", "program": "dft", "energy_above_hull_meV_per_atom": 42, "band_gap_eV": 0.0, "magnetic_order": "ferromagnetic", "kind_of_order_is_decided_in_this_method": false}, "notes_on_the_results": {"notes": ["Both edges belong to the minority spin.", "The structure was relaxed as a metal's, since r²SCAN leaves it no gap.", "The remaining notes are on the crystal's structure and ground state.", "The magnetic order is undecided, since the lowest states are too close to rank with confidence.", "With an open 4f shell on Yb, the crystal may really have a gap: in our tests r²SCAN left none in NaYbS₂, to which HSE06 gave 2.2 eV.", "A further run with spin–orbit coupling ended with markedly other moments than the ground state's, which may or may not be the coupling's doing."]}, "run_times": {"this_property": ["HSE06 single point with band energies, with its SCF unconverged (20 atoms, 72 k-points, bands at 7 k-points, spin-polarised): 5.0 min on 16 vCPUs (Intel Xeon).", "HSE06 single point with band energies (20 atoms, 72 k-points, bands at 7 k-points, spin-polarised): 70 min on 16 vCPUs (Intel Xeon).", "Together these used 20 vCPU-hours."]}}